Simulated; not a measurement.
{"material": "amorphous In₀.₆Si₀.₄O₁.₇ on GaN", "family": "amorphous insulators on GaN and silicon carbide", "design": {"channel": "GaN", "host": "In", "guest": "Si", "share": 0.4, "nitrogen": 0}, "what": "one cell of amorphous In₀.₆Si₀.₄O₁.₇", "formula": "In26O73Si17", "method": "Quenched from the melt with the learned potential PET-MAD, which also gave the vibrations, and relaxed with its cell in r²SCAN (our DFT code). The gap with vibrations is from one snapshot, so its difference from the gap at rest is noisy. A gap is at Γ. It passes over one filled level for every 20 anions, and up to as many empty ones that are spread over fewer than ten atoms. The optical permittivity is from r²SCAN in VASP.", "check_against_measurements": {"summary": "Barriers for holes were compared with 18 photoemission values from three groups, mostly of simple oxides on GaN. A change of insulator within one group's values was 0.63 eV off, against 1.03 eV for predicting no change, but among the metal oxides alone it was hardly better than predicting no change. Barriers for electrons failed the same check (1.6 eV off, no better than no change), and oxynitrides, the interface's own dipole and the other properties are unchecked.", "properties": {"barrier for holes": {"bar": "missed, with an error in a change of 0.63 eV, where 0.5 was allowed and predicting no change gives 1.03", "least_change_taken_as_resolved": "0.65 eV"}}, "failed": {"barrier for electrons": "an error in a change of 1.63 eV, against a bar of 0.50 and 1.60 for predicting no change"}}, "known_limit": "Against 12 measured cases on GaN and SiC, ten of this method's conduction edges were within about 0.8 eV, as often high as low. MgO's was about 3 eV too low, and that of an oxide of Al and Ti 1.5 eV too high. So a change in the barrier for electrons between insulators was no better than predicting none.", "caveats": ["By our own rule, a cell is partly crystallised if its cations' strongest Bragg peak is over half a perfect crystal's. Glassy ones have 0.15 to 0.4 of it, and some lie between.", "The hybrid's gaps of these glasses can miss those of real films by about 2 eV either way. Silica's is 9.9 eV against a measured 8.9 (Afanas'ev and Stesmans, 2000), and MgO's barriers on GaN are 2.3 eV for holes and 0.1 for electrons, against a measured 1.2 and 2.8 (Supardan and colleagues, 2019)."], "quench_ps": 14.1, "partly_crystallised": false, "density_g_cm3": 4.85, "optical_permittivity_zz": 3.181, "gap_ev": {"r2scan": 2.359, "hse06": 3.433, "dielectric_dependent_pbe0": 4.794, "dielectric_dependent_pbe0_with_vibrations": 4.576}, "cations": {"In": {"anions_around": 5.385, "median_bond_angstrom": 2.145}, "Si": {"anions_around": 4.0, "median_bond_angstrom": 1.633}}, "largest_force_left_ev_angstrom": 0.034, "structure_from_learned_potential": {"lattice_angstrom": [[11.679, 0.0, 0.0], [0.0, 11.679, 0.0], [0.0, 0.0, 11.679]], "sites_fractional": [["O", 0.0668, 0.8634, 0.1205], ["O", 0.7747, 0.4249, 0.4386], ["O", 0.847, 0.4547, 0.6896], ["O", 0.2502, 0.4831, 0.4506], ["In", 0.9947, 0.6609, 0.9283], ["O", 0.3194, 0.9904, 0.1292], ["O", 0.5919, 0.4578, 0.7516], ["In", 0.8772, 0.8715, 0.7749], ["Si", 0.24, 0.378, 0.9301], ["In", 0.3095, 0.1655, 0.1911], ["O", 0.4508, 0.2582, 0.8595], ["In", 0.5575, 0.2713, 0.7249], ["In", 0.0821, 0.3997, 0.1487], ["O", 0.2609, 0.7679, 0.1752], ["In", 0.9903, 0.8908, 0.4725], ["O", 0.3669, 0.9236, 0.9088], ["In", 0.2254, 0.8801, 0.0185], ["Si", 0.9862, 0.9238, 0.0236], ["In", 0.7319, 0.3276, 0.0295], ["In", 0.7894, 0.0081, 0.3067], ["O", 0.8348, 0.0399, 0.8378], ["O", 0.9079, 0.7267, 0.5153], ["O", 0.5491, 0.365, 0.0475], ["O", 0.8464, 0.6825, 0.7912], ["In", 0.2486, 0.9158, 0.2938], ["Si", 0.9129, 0.1323, 0.1246], ["O", 0.5741, 0.9818, 0.4762], ["O", 0.7053, 0.4324, 0.1893], ["O", 0.1333, 0.4356, 0.9895], ["O", 0.8067, 0.4569, 0.9165], ["O", 0.0378, 0.7554, 0.7258], ["In", 0.6747, 0.8394, 0.5309], ["O", 0.0916, 0.1357, 0.7069], ["Si", 0.1672, 0.4166, 0.5392], ["Si", 0.2915, 0.4833, 0.3177], ["O", 0.0022, 0.2018, 0.0489], ["Si", 0.1679, 0.7586, 0.772], ["Si", 0.3491, 0.9413, 0.7662], ["O", 0.4092, 0.5576, 0.6645], ["O", 0.568, 0.3544, 0.3701], ["O", 0.9478, 0.1009, 0.2569], ["O", 0.5786, 0.5056, 0.5285], ["O", 0.1627, 0.2608, 0.2174], ["O", 0.4577, 0.1616, 0.0742], ["O", 0.9665, 0.9559, 0.6479], ["In", 0.8367, 0.5611, 0.1643], ["Si", 0.8454, 0.7232, 0.3852], ["O", 0.2277, 0.4247, 0.6654], ["O", 0.742, 0.691, 0.0925], ["O", 0.7886, 0.1971, 0.1386], ["O", 0.4295, 0.8802, 0.328], ["O", 0.0513, 0.0608, 0.4895], ["Si", 0.9076, 0.4224, 0.8173], ["In", 0.047, 0.1659, 0.8814], ["O", 0.7165, 0.8755, 0.6957], ["O", 0.5343, 0.8201, 0.0905], ["Si", 0.5225, 0.9901, 0.3459], ["O", 0.2318, 0.0825, 0.3352], ["O", 0.2024, 0.2676, 0.8529], ["O", 0.0826, 0.9949, 0.9479], ["O", 0.6034, 0.6944, 0.9169], ["In", 0.5839, 0.8304, 0.8002], ["In", 0.084, 0.7046, 0.2283], ["O", 0.8857, 0.8437, 0.3213], ["In", 0.4278, 0.7293, 0.2205], ["O", 0.7417, 0.1692, 0.3793], ["O", 0.9991, 0.6154, 0.0971], ["O", 0.4553, 0.1138, 0.3293], ["O", 0.8849, 0.0039, 0.0744], ["O", 0.311, 0.4761, 0.858], ["O", 0.182, 0.5245, 0.2422], ["O", 0.6536, 0.2918, 0.5715], ["O", 0.6104, 0.6683, 0.6821], ["O", 0.0078, 0.5212, 0.8173], ["In", 0.9559, 0.6116, 0.6528], ["In", 0.8151, 0.3086, 0.2919], ["In", 0.7227, 0.1134, 0.5485], ["Si", 0.4544, 0.2776, 0.9936], ["O", 0.4488, 0.8683, 0.7051], ["O", 0.6491, 0.1121, 0.714], ["In", 0.4898, 0.9886, 0.0374], ["Si", 0.9983, 0.0879, 0.617], ["O", 0.8913, 0.1786, 0.6046], ["In", 0.0862, 0.1833, 0.3618], ["O", 0.8044, 0.9637, 0.4846], ["In", 0.7085, 0.5796, 0.8207], ["O", 0.7081, 0.7198, 0.4057], ["O", 0.0414, 0.4762, 0.5553], ["O", 0.6176, 0.987, 0.905], ["In", 0.2581, 0.2153, 0.685], ["Si", 0.646, 0.3957, 0.4784], ["O", 0.9689, 0.3121, 0.3873], ["In", 0.5285, 0.45, 0.2137], ["O", 0.3427, 0.0703, 0.7283], ["O", 0.3573, 0.3579, 0.2898], ["O", 0.4026, 0.568, 0.3008], ["O", 0.5305, 0.6121, 0.1255], ["O", 0.1635, 0.7438, 0.9117], ["O", 0.3287, 0.3313, 0.0309], ["O", 0.123, 0.8135, 0.371], ["Si", 0.2942, 0.5272, 0.7315], ["O", 0.6861, 0.2113, 0.9026], ["O", 0.9102, 0.3981, 0.1596], ["O", 0.2281, 0.8758, 0.7367], ["In", 0.4269, 0.2556, 0.4307], ["Si", 0.5448, 0.5491, 0.6546], ["In", 0.9037, 0.3508, 0.5471], ["O", 0.9399, 0.2933, 0.8244], ["O", 0.9108, 0.6246, 0.3133], ["O", 0.4134, 0.2683, 0.6027], ["Si", 0.6111, 0.7056, 0.0575], ["O", 0.1715, 0.2791, 0.5182], ["O", 0.2222, 0.643, 0.7195], ["O", 0.6212, 0.9776, 0.2486], ["O", 0.9258, 0.8278, 0.9438], ["Si", 0.7051, 0.0863, 0.8436]]}, "structure_after_r2scan": {"lattice_angstrom": [[12.02, 0.093, 0.057], [0.093, 11.24, 0.205], [0.057, 0.205, 11.739]], "sites_fractional": [["O", 0.069, 0.8457, 0.1168], ["O", 0.7704, 0.4149, 0.4373], ["O", 0.8496, 0.4433, 0.6856], ["O", 0.247, 0.4946, 0.4455], ["In", 0.0403, 0.6351, 0.9392], ["O", 0.3136, 0.9974, 0.1357], ["O", 0.5895, 0.4629, 0.7369], ["In", 0.8677, 0.8655, 0.7814], ["Si", 0.2458, 0.3904, 0.9253], ["In", 0.313, 0.1743, 0.206], ["O", 0.4553, 0.2574, 0.8665], ["In", 0.541, 0.2739, 0.7183], ["In", 0.0764, 0.405, 0.1418], ["O", 0.2646, 0.767, 0.1818], ["In", 0.988, 0.8946, 0.4687], ["O", 0.3475, 0.9462, 0.9129], ["In", 0.2225, 0.8835, 0.028], ["Si", 0.9858, 0.9048, 0.0204], ["In", 0.741, 0.3267, 0.0345], ["In", 0.7869, 0.0028, 0.3107], ["O", 0.8208, 0.0278, 0.8524], ["O", 0.9243, 0.7207, 0.5089], ["O", 0.5526, 0.3741, 0.0445], ["O", 0.8267, 0.6885, 0.7473], ["In", 0.2563, 0.9126, 0.3046], ["Si", 0.9225, 0.1184, 0.1313], ["O", 0.5752, 0.9627, 0.4866], ["O", 0.7109, 0.4328, 0.187], ["O", 0.1447, 0.4609, 0.9847], ["O", 0.7933, 0.4604, 0.9072], ["O", 0.0426, 0.7435, 0.7452], ["In", 0.6829, 0.8185, 0.5394], ["O", 0.0857, 0.1425, 0.7119], ["Si", 0.1636, 0.4273, 0.5341], ["Si", 0.2909, 0.4754, 0.315], ["O", 0.0119, 0.1911, 0.0573], ["Si", 0.1709, 0.7669, 0.7736], ["Si", 0.336, 0.9502, 0.7709], ["O", 0.4095, 0.5551, 0.6416], ["O", 0.5658, 0.3564, 0.3589], ["O", 0.9548, 0.0889, 0.2647], ["O", 0.5813, 0.5109, 0.5137], ["O", 0.1595, 0.2613, 0.211], ["O", 0.4552, 0.1723, 0.0864], ["O", 0.964, 0.9518, 0.6573], ["In", 0.8385, 0.5685, 0.1589], ["Si", 0.856, 0.7145, 0.3858], ["O", 0.2195, 0.439, 0.6603], ["O", 0.7388, 0.7042, 0.0942], ["O", 0.7995, 0.1849, 0.1451], ["O", 0.4329, 0.8694, 0.333], ["O", 0.0523, 0.0628, 0.4983], ["Si", 0.8947, 0.4159, 0.8177], ["In", 0.052, 0.1662, 0.8887], ["O", 0.7099, 0.8942, 0.6936], ["O", 0.5301, 0.8307, 0.0831], ["Si", 0.5276, 0.9761, 0.3565], ["O", 0.2373, 0.0839, 0.3493], ["O", 0.2017, 0.2754, 0.8573], ["O", 0.077, 0.9838, 0.9436], ["O", 0.6114, 0.7055, 0.911], ["In", 0.5766, 0.8501, 0.7922], ["In", 0.0903, 0.6966, 0.2384], ["O", 0.8899, 0.8406, 0.3186], ["In", 0.4301, 0.7298, 0.2145], ["O", 0.7473, 0.1657, 0.386], ["O", 0.0081, 0.6043, 0.1079], ["O", 0.4609, 0.1051, 0.3396], ["O", 0.8931, 0.989, 0.0793], ["O", 0.3156, 0.4841, 0.8425], ["O", 0.1841, 0.5195, 0.2392], ["O", 0.6246, 0.2786, 0.5552], ["O", 0.599, 0.6817, 0.6619], ["O", 0.9935, 0.5148, 0.8196], ["In", 0.9586, 0.6125, 0.6559], ["In", 0.8205, 0.3047, 0.2889], ["In", 0.7274, 0.1038, 0.5585], ["Si", 0.4571, 0.2889, 0.9969], ["O", 0.4267, 0.857, 0.7249], ["O", 0.6547, 0.1286, 0.7231], ["In", 0.4726, 0.0004, 0.0303], ["Si", 0.9975, 0.0874, 0.6245], ["O", 0.8902, 0.1793, 0.6072], ["In", 0.0887, 0.1831, 0.3607], ["O", 0.8077, 0.9532, 0.489], ["In", 0.7012, 0.5855, 0.8069], ["O", 0.7251, 0.7043, 0.4132], ["O", 0.0391, 0.4852, 0.548], ["O", 0.6016, 0.994, 0.9042], ["In", 0.2473, 0.2244, 0.682], ["Si", 0.6417, 0.3923, 0.4668], ["O", 0.9708, 0.3175, 0.3781], ["In", 0.5378, 0.452, 0.2052], ["O", 0.3461, 0.0811, 0.7185], ["O", 0.3463, 0.3395, 0.3059], ["O", 0.4018, 0.5553, 0.2864], ["O", 0.536, 0.6178, 0.1191], ["O", 0.1843, 0.7404, 0.912], ["O", 0.3335, 0.3491, 0.0265], ["O", 0.1231, 0.8143, 0.3727], ["Si", 0.2985, 0.5381, 0.7151], ["O", 0.6839, 0.2097, 0.9223], ["O", 0.9064, 0.395, 0.1404], ["O", 0.2136, 0.8976, 0.7404], ["In", 0.4404, 0.2475, 0.4413], ["Si", 0.5421, 0.5555, 0.6361], ["In", 0.908, 0.3548, 0.5377], ["O", 0.9249, 0.2832, 0.8499], ["O", 0.9154, 0.6124, 0.3114], ["O", 0.4011, 0.2845, 0.6045], ["Si", 0.6136, 0.7171, 0.0514], ["O", 0.1636, 0.2848, 0.5203], ["O", 0.238, 0.6652, 0.7065], ["O", 0.6266, 0.962, 0.2638], ["O", 0.9345, 0.8015, 0.9441], ["Si", 0.6996, 0.0896, 0.8541]]}, "run_times": ["r²SCAN and HSE06 on the channel's crystal in our DFT code (4 atoms): 11 s on 16 vCPUs (Intel Xeon).", "melt, quench and vibrations of the glass with PET-MAD, 6 runs (116 atoms): 1,939 to 2,180 s each on 4 vCPUs (AMD EPYC).", "r²SCAN relaxation of the glass in our DFT code, 6 runs (116 atoms): 152 to 757 s each on 16 vCPUs (AMD EPYC, Intel Xeon).", "levels of the glass in our DFT code, once with HSE06 and twice with dielectric-dependent PBE0, 6 runs (116 atoms): 244 to 493 s each on 16 vCPUs (AMD EPYC, Intel Xeon).", "melt and quench of the insulator on the channel with PET-MAD, 10 runs (304 atoms): 893 to 2,188 s each on 16 vCPUs (AMD EPYC, Intel Xeon).", "r²SCAN relaxation of the stack in our DFT code, 10 runs (394 atoms): 337 to 1,380 s each on 16 vCPUs (AMD EPYC, Intel Xeon)."]}